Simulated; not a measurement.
{"formula": "Li3NbO4", "space_group": "I-43m", "property": "spin–orbit splittings at the band edges", "method": {"name": "r²SCAN with spin–orbit coupling", "program": "dft", "known_error": "In our tests on 11 semiconductors with no atom heavier than tellurium, r²SCAN's split-off energies were typically 5% under the measured ones (in Carrier and Wei, arXiv:cond-mat/0403409), while its gaps are usually too narrow, and its spin splittings have had only one test against measurement (Sakano et al., arXiv:1205.3005)."}, "notes": ["The bands, and so the gap, were made self-consistent with spin–orbit coupling, with no atom moved.", "The remaining notes are on the crystal's structure and ground state.", "In a wide-gap oxide of Ti, V, Nb, Ta, Mo or W, the gap in r²SCAN is typically 0 to 15% below the measured edge of absorption, by our tests."], "values": {"r²SCAN_gap_without_the_coupling_eV": 4.48, "r²SCAN_gap_with_the_coupling_eV": 4.47, "valence_top_at": "Γ", "conduction_bottom_at": "Γ", "valence_spin_splitting_meV": 1, "conduction_spin_splitting_meV": 0}, "structure": {"cell": {"a": 8.397}, "sites": [["Li", "24g", 0.121, 0.121, 0.3938], ["Nb", "8c", 0.3594, 0.3594, 0.3594], ["O", "8c", 0.1134, 0.1134, 0.1134], ["O", "24g", 0.1229, 0.1229, 0.6373]], "relaxed_in": "r²SCAN", "starting_structure": "a measured one from the Crystallography Open Database"}, "ground_state": {"method": "r²SCAN", "program": "dft", "energy_above_hull_meV_per_atom": 0, "magnetic_order": "none"}, "notes_on_the_results": {"notes": ["Without the coupling, the valence edge at Γ is a threefold level. With it, the second pair of levels there lies under 1 meV lower than the first, and the third 8.0 meV lower. The closest fit to one threefold level has a split-off energy of 8.0 meV. That doesn't count as a value, since without the coupling another level lies only 69 meV beyond it, and may be among those pairs.", "Without the coupling, the conduction edge isn't a threefold level that lies clear of the other bands, so it gets no split-off energy.", "Spins at the valence edge: the band's two branches lie within 1 meV of each other. At Γ the level is fourfold, or nearly, so no one Rashba coefficient describes it.", "Spins at the conduction edge: the band's two branches lie within 1 meV of each other. At Γ the level is fourfold, or nearly, so no one Rashba coefficient describes it."]}, "run_times": {"this_property": ["r²SCAN+SOC single point with band energies (32 atoms, 32 k-points, with a search for the band edges): 1.8 min on 16 vCPUs (AMD EPYC)."]}}